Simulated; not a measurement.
{"formula": "NiO", "space_group": "Fm-3m", "property": "the optical frequencies, with the atoms that move in each", "method": {"name": "lattice dynamics at Γ, starting from the crystal as relaxed in BEEF-vdW", "program": "VASP 6.6.1", "run_in": "BEEF-vdW", "as_run": ["VASP calculated the vibrations at Γ from displacements in BEEF-vdW, for the relaxed crystal, in its magnetic order and averaged over that order's domains."], "in_general": "The harmonic frequencies at the zone centre of the primitive cell are calculated in the ground state's own method and magnetic order, for a metal or an insulator. They leave out the longitudinal shift, anharmonicity and the rest of the zone, so they can't show that a crystal is stable. Against 15 or more crystals' measurements, r²SCAN's and HSE06's highest frequency was typically 2 or 3% off, more if soft. Our DFT code gives the force constants, or VASP the forces on displaced atoms, from which our own scripts take them. The scripts impose the crystal's symmetry and the acoustic sum rule, and find the modes."}, "notes": ["VASP calculated the vibrations at Γ from displacements in BEEF-vdW, for the relaxed crystal, in its magnetic order and averaged over that order's domains."], "values": {"lowest_optical_vibration_at_Γ_in_cm⁻¹": 325, "highest_vibration_at_Γ_without_the_longitudinal_shift_in_cm⁻¹": 325}, "structure": {"cell": {"a": 4.228}, "sites": [["Ni", "4a", 0, 0, 0], ["O", "4b", 0.5, 0.5, 0.5]], "relaxed_in": "BEEF-vdW", "starting_structure": "a measured one from the Crystallography Open Database"}, "notes_on_the_results": {"notes": ["Optical vibrations at Γ in cm⁻¹: 325 (×3). Its kinetic energy is 79% O and 21% Ni. In a polar crystal these are the transverse frequencies.", "Each element's frequency in cm⁻¹, if one of its atoms moved in every primitive cell, all in step, with the other atoms held, as a root mean square over sites and directions: Ni 150 and O 288. That leaves out the forces between an atom and its own copies, the nearest 3.0 Å away, so an atom that moved alone could be far faster. The root mean square of all the frequencies at Γ, with the three acoustic ones as zero, is 229 cm⁻¹."]}, "run_times": {"this_calculation": ["VASP, BEEF-vdW forces in one displaced cell for Γ phonons, 2 runs (4 atoms, 784 k-points, spin-polarised): 2.4 to 2.7 min each on 16 vCPUs."]}}